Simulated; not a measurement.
{"title": "Diffusion of Sb through HfC, by C vacancies", "series": ["Guests in HfC, on the C site", "Sb in conducting carbides, on a non-metal's site"], "method": "Plane-wave PAW DFT in our DFT code, in a neutral periodic cell of the ideal crystal, of fixed size, at 0 K, with no zero-point energy or spin–orbit coupling. The learned potential PET-OMat-S 1.0 proposed starting structures, and gives none of the values. r²SCAN relaxed them with quicker settings: a 2×2×2 k-mesh, a smearing of 0.2 eV, coarser grids, larger cores for a host's late metals, and plane waves that fade out around 390 eV. r²SCAN's energies are single points at those structures, on a 5×5×5 mesh (interpolated from a coarser one) with that cutoff at 390 eV and a search for lower electronic and magnetic states, and are extrapolated from a smearing of 0.1 eV to none. PBEsol, RPBE and optB86b-vdW gave single points on the coarse mesh, with spin only where r²SCAN has moments and with those structures stretched to each one's own lattice, and take r²SCAN's correction for the mesh.", "search": "The potential found 9 forms and tried 76 paths between them. r²SCAN then made 10 relaxations, screened the saddles that could matter by single points, and made 8 climbing-image elastic bands, from bent starts. No saddle's vibrations were calculated. The search allows one vacancy, within 6.0 Å of the guest, and at most one host atom on a wrong site, so it leaves out clusters of vacancies. This is diffusion through the perfect lattice, while in a real film grain boundaries are often much faster.", "definitions": "The migration barrier is the highest saddle of the lowest path found on which the guest can travel without end, over the defect's lowest form. The pair has to travel as a whole, so the vacancy must also get round the guest, or leave it and come back. A binding energy is positive where the two attract. The activation energies are the highest saddle over the lone guest on its site, with and without the cost of making the vacancy, and hold at low temperature while few guests are paired. But where a vacancy costs less than the binding energy, most guests on these sites are paired in equilibrium, so the one with equilibrium vacancies counts from the pair, and equals the migration barrier. Clusters aren't allowed for. A guest that prefers another sort of site has to pay that difference too. A removed host atom goes to a reservoir at either of two limits. Each is where the host meets that pure element (hexagonal close-packed Hf; diamond) or, if that comes first, where the other element's vacancies cost nothing. Each method has its own limits, which are named as in r²SCAN. These are outer bounds, which ignore antisites, the host's other compounds and any that the guest would form. A relaxation volume is by how much the defect would swell a free crystal, and directions are on the conventional cell's three axes.", "known_errors": "Against measurements, the main method's activation energies with equilibrium vacancies, taken at a pure element's chemical potential or midway between the two and not at these records' narrower limits, were 51% off on average (2.25 eV, and at worst 101% too high, for Mo in MoSi₂) for 10 cases in TiC, ZrC, NbC, NiAl, MoSi₂, TiSi₂, CoSi₂ and TiN, and 9 were too high. That misses our mark for the values. The other functionals erred alike. The cell's size and the search's limits explain a part. The rest, which wasn't tested, is probably that real samples are off stoichiometry, and diffuse by clusters of defects or along boundaries. So diffusion in a real film may be many decades faster. The barrier wasn't checked apart from the other terms. In tests, a final mesh 1.6 times as dense moved 9 barriers by 0.01 eV on average (0.4% of their size, and 0.03 eV at most), and 21 vacancies' formation energies by 0.03 eV on average (1.4% of their size, and 0.13 eV at most). Cells of twice the size moved 14 barriers by 0.09 eV on average (3.0% of their size, and 0.39 eV at most), and 12 vacancies' formation energies by 0.07 eV on average (2.3% of their size, and 0.29 eV at most). VASP in our DFT code's place moved 7 barriers by 0.01 eV on average (0.3% of their size, and 0.02 eV at most), and 4 vacancies' formation energies by 0.01 eV on average (0.3% of their size, and 0.02 eV at most). The search can miss a lower path or form. Of 53 routes that a test searched again, twice as hard and with other potentials, 4 ended with a saddle or a resting form over 0.1 eV lower, and 2 with one that much higher, by up to 23% of the barrier. Binding energies are less sure in proportion. The denser mesh moved 7 of them by 0.03 eV on average (9% of their size, and 0.06 eV at most), and the larger cells moved 10 by 0.04 eV (10%, and 0.14 eV at most).", "host": {"name": "HfC", "structure": "rock salt", "space_group": "Fm-3m (225)", "r²SCAN lattice constants, Å": [4.641, 4.641, 4.641], "r²SCAN bulk modulus, GPa": 245, "supercell": "128 sites, at least 13.13 Å from their images", "formation energy, eV per atom": {"r²SCAN": -1.14, "PBEsol": -1.0, "RPBE": -0.97, "optB86b-vdW": -1.05}, "r²SCAN mean Bader charges, e": {"Hf": 2.07, "C": -2.07}, "r²SCAN chemical potentials, in eV from the pure elements'": {"Hf-rich (where C vacancies cost nothing)": {"Hf": -0.84, "C": -1.44}, "C-rich": {"Hf": -2.28, "C": 0.0}}}, "values": {"migration barrier, eV": {"r²SCAN": 4.03, "PBEsol": 3.84, "RPBE": 3.61, "optB86b-vdW": 3.9}, "vacancy's formation energy, eV": {"against pure C": {"r²SCAN": 1.44, "PBEsol": 1.22, "RPBE": 1.12, "optB86b-vdW": 1.42}, "Hf-rich (where C vacancies cost nothing)": {"r²SCAN": 0.0, "PBEsol": 0.0, "RPBE": 0.0, "optB86b-vdW": 0.0}, "C-rich": {"r²SCAN": 1.44, "PBEsol": 1.22, "RPBE": 1.12, "optB86b-vdW": 1.42}}, "activation energy with equilibrium vacancies, eV": {"Hf-rich (where C vacancies cost nothing)": {"r²SCAN": 4.03, "PBEsol": 3.84, "RPBE": 3.61, "optB86b-vdW": 3.9}, "C-rich": {"r²SCAN": 5.27, "PBEsol": 4.87, "RPBE": 4.55, "optB86b-vdW": 5.14}}, "binding energy of the lowest pair, eV": {"r²SCAN": 0.2, "PBEsol": 0.19, "RPBE": 0.18, "optB86b-vdW": 0.19}, "activation energy at a fixed concentration of vacancies, eV": {"r²SCAN": 3.83, "PBEsol": 3.65, "RPBE": 3.43, "optB86b-vdW": 3.72}, "r²SCAN binding energy of a pair 5.68 Å apart, partly with the quicker settings, eV": 0.07, "the path's highest hop that moves the guest": {"in which": "the guest moves 3.12 Å", "its top over the lowest pair, eV": {"r²SCAN": 3.5, "PBEsol": 3.31, "RPBE": 3.19, "optB86b-vdW": 3.35}}, "directions": "That barrier is for travel in all three dimensions.", "agreement": "r²SCAN, PBEsol, RPBE and optB86b-vdW put the migration barrier from 3.61 to 4.03 eV, a spread of 10% of r²SCAN's value."}, "rates": {"about": "Each is log₁₀ of a rate in s⁻¹, as ν exp(−E/kT) with that functional's energy. ν is 12 THz, the frequency in a sine-shaped well of the limiting hop's r²SCAN height, length and mass. That leaves out the entropy and the number of equivalent hops, which can add two or more decades, and an error of 0.1 eV is 0.75 decades at 400 °C.", "one pair's passages over the highest saddle": {"100 °C": {"r²SCAN": -41.3, "PBEsol": -38.7, "RPBE": -35.7, "optB86b-vdW": -39.6}, "400 °C": {"r²SCAN": -17.1, "PBEsol": -15.6, "RPBE": -13.9, "optB86b-vdW": -16.1}, "800 °C": {"r²SCAN": -5.8, "PBEsol": -4.9, "RPBE": -3.9, "optB86b-vdW": -5.2}}}, "the lowest form, in r²SCAN": {"form": "The guest is on a site of C, 0.08 Å from its centre. Empty site: C (3.2 Å from the guest).", "guest's nearest atoms' distances, Å": {"Hf": [2.55, 2.55, 2.57, 2.57, 2.6, 2.6], "C": [3.28, 3.28, 3.28, 3.28, 3.31, 3.31]}, "guest's Bader charge, e": -1.15, "guest's Bader volume, Å³": 22.4, "guest's moment, μB": 0.0, "relaxation volume, Å³": 22.3, "atoms around the guest (x y z from it, Å)": "Hf 0.00 2.54 -0.20; Hf 0.00 -0.20 2.54; Hf 2.57 -0.06 -0.06; Hf -2.57 -0.06 -0.06; Hf 0.00 -2.60 -0.06; Hf 0.00 -0.06 -2.60; C -2.34 2.29 -0.05; C -2.34 -0.05 2.29; C 2.34 2.29 -0.05; C 2.34 -0.05 2.29; C 0.00 -2.38 2.30; C 0.00 2.30 -2.38; C 2.35 -0.05 -2.40; C -2.35 -2.40 -0.05; C 2.35 -2.40 -0.06; C -2.35 -0.05 -2.40; C 0.00 -2.39 -2.39"}, "the highest saddle, in r²SCAN": {"on a hop in which": "an atom of C moves 3.3 Å", "that atom's nearest atoms' distances, Å": {"Hf": [2.09, 2.11, 2.54, 2.55], "Sb": [2.11], "C": [2.64]}, "guest's nearest atoms' distances, Å": {"C": [2.11], "Hf": [2.59, 2.59, 2.59, 2.59, 2.59, 2.63]}, "guest's Bader charge, e": -0.58, "guest's Bader volume, Å³": 19.8, "guest's moment, μB": 0.0, "relaxation volume, Å³": 29.2, "atoms around the guest (x y z from it, Å)": "C -1.02 1.03 1.53; Hf -2.58 0.04 -0.23; Hf -0.05 2.58 -0.23; Hf 0.26 -0.26 2.56; Hf 2.59 -0.01 -0.08; Hf 0.01 -2.59 -0.09; Hf 0.00 0.00 -2.63; C 2.32 2.33 -0.08; C -2.33 -2.32 -0.08; C 0.01 -2.40 2.25; C 2.41 -0.02 2.26; C 2.35 -2.35 -0.09; C 2.33 -0.01 -2.42; C 0.01 -2.34 -2.42; C 0.00 2.35 -2.42; C -2.35 0.00 -2.42; C -2.43 2.43 -0.21"}, "path": {"about": "Energies here are r²SCAN's with the quicker settings, over form A, which is the lowest with the final ones. These hops can be repeated without end, and each round advances the guest by 1.64 Å along [1 0 1] on average.", "forms": {"A": {"energy, eV": 0.0, "form": "The guest is on a site of C, 0.08 Å from its centre. Empty site: C (3.2 Å from the guest)."}}, "hops": [{"from": "A", "to": "A", "in which": "an atom of C moves 3.3 Å", "top, eV": 4.1}, {"from": "A", "to": "A", "in which": "the guest moves 3.12 Å", "top, eV": 3.55}]}, "run_times": ["r²SCAN relaxation of the perfect supercell, in our DFT code (128 atoms): 133 s on 16 vCPUs (AMD EPYC).", "r²SCAN single points at the full cutoff, on the fine mesh with a search for lower electronic states, and on the coarse mesh, in our DFT code, 2 runs (127 to 128 atoms): 614 to 695 s each on 32 vCPUs (AMD EPYC).", "single points in PBEsol, RPBE, optB86b-vdW, in our DFT code, 2 runs (127 to 128 atoms): 283 to 339 s each on 8 vCPUs (AMD EPYC).", "relaxations of a reference crystal or molecule in each functional, in our DFT code, 8 runs (2 to 8 atoms): 4 to 56 s each on 8 vCPUs (AMD EPYC).", "a search for forms and paths with the learned potential PET-OMat-S 1.0, which only proposes structures (127 atoms): 1,042 s on 8 vCPUs (AMD EPYC).", "a stretch of the search for the lowest path, which is many r²SCAN relaxations and elastic bands, in our DFT code (127 atoms): 198 s on one H100.", "r²SCAN single points at the full cutoff, on the fine mesh with a search for lower electronic states, and on the coarse mesh, in our DFT code, 5 runs (127 to 128 atoms): 37 to 97 s each on one H100.", "single points in PBEsol, RPBE, optB86b-vdW, in our DFT code, 2 runs (127 to 128 atoms): 13 to 27 s each on one H100.", "a search for single sites' forms with the learned potential PET-OMat-S 1.0, which only proposes structures, 2 runs (127 to 128 atoms): 76 to 535 s each on 4 vCPUs (AMD EPYC).", "r²SCAN relaxations of one site, in our DFT code, 2 runs (127 to 128 atoms): 105 to 210 s each on 8 vCPUs (AMD EPYC, AMD EPYC 9755)."]}